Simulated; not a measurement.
{"formula": "Sn5S6", "space_group": "C2/m", "property": "phonon spectrum", "method": {"name": "harmonic phonons by finite displacements in r²SCAN+rVV10", "program": "The DFT code for the forces and phonopy 4.13 for the interpolation, with our own scripts for the force constants and sums", "known_error": "In our tests on crystals that r²SCAN makes metals without moments, the entropy at 298 K was typically 2% from the measured one and at worst 13% too low (13 crystals), the highest optical frequency at Γ, without any longitudinal shift, typically 4% and at worst 14% (14), and the zone's boundary wasn't tested."}, "notes": ["The force constants are from frozen waves at 6 distinct wavevectors, on a superlattice that is at least 13 Å across. The softest waves were calculated again with more k-points. One further wave was calculated apart, and the interpolation doesn't use it.", "The electrons are smeared by 0.15 eV, which weakens any anomaly that comes from the Fermi surface.", "The sums over the modes are given whether or not the crystal survives to each temperature, and leave out anharmonicity, thermal expansion and the electrons' part.", "The k-points can move a metal's low modes far: in our tests a denser mesh raised one by half in one metal, and made a large imaginary one real in another.", "An instability that the Fermi surface causes between the calculated wavevectors could be missed, as could a weak one to a uniform strain.", "The Debye temperature is that of a Debye spectrum with the same mean frequency, and can lie far from the usual one, which rests on the sound waves.", "Wavevectors q are in the reciprocal axes of the conventional cell. After ≡ comes the shortest equivalent one.", "The values leave out spin–orbit coupling."], "caution": "Some of these results are doubtful; see the notes after them.", "structure": {"cell": {"a": 6.912, "b": 11.819, "c": 6.898, "beta": 108.46}, "sites": [["Sn", "2a", 0, 0, 0], ["Sn", "4g", 0, 0.3348, 0], ["Sn", "4h", 0, 0.164, 0.5], ["S", "4i", 0.2309, 0, 0.7343], ["S", "8j", 0.2372, 0.1715, 0.2404]], "relaxed_in": "r²SCAN+rVV10", "starting_structure": "a calculated one from the Alexandria database"}, "values": {"has_imaginary_modes": false, "highest_frequency_cm-1": 229, "optical_frequencies_at_gamma_cm-1": [68, 69, 75, 76, 77, 80, 82, 89, 92, 98, 99, 112, 113, 116, 134, 143, 149, 153, 156, 160, 169, 175, 175, 184, 186, 204, 209, 210, 212, 219], "frequencies_at_zone_boundary_cm-1": {"q = (1/2, 1/2, 0)": [28, 49, 61, 63, 66, 70, 73, 74, 76, 80, 90, 91, 96, 97, 109, 121, 121, 131, 149, 150, 153, 159, 173, 176, 179, 181, 185, 186, 191, 195, 208, 211, 224], "q = (1, 0, 0) ≡ (0, 1, 0)": [41, 56, 58, 60, 67, 70, 75, 76, 78, 79, 92, 96, 102, 104, 111, 119, 120, 129, 139, 153, 154, 156, 160, 164, 170, 177, 200, 203, 209, 212, 220, 220, 223], "q = (0, 0, 1/2)": [44, 49, 62, 62, 64, 67, 71, 76, 79, 81, 82, 102, 104, 107, 114, 118, 124, 131, 146, 152, 160, 164, 167, 171, 180, 181, 196, 196, 197, 200, 202, 209, 218], "q = (1, 0, 1/2) ≡ (0, 1, 1/2)": [45, 55, 57, 62, 62, 66, 67, 70, 71, 76, 91, 97, 104, 109, 114, 114, 132, 137, 148, 157, 162, 164, 165, 173, 175, 178, 186, 191, 192, 195, 197, 198, 213], "q = (1/2, 1/2, 1/2)": [49, 56, 57, 59, 63, 67, 71, 72, 74, 80, 92, 96, 97, 117, 120, 124, 126, 132, 138, 142, 143, 152, 163, 172, 183, 189, 192, 199, 204, 212, 216, 217, 220]}, "dispersion_cm-1": {"(ζ, 0, 0)": {"ζ = 0": [0, 0, 0, 68, 69, 75, 76, 77, 80, 82, 89, 92, 98, 99, 112, 113, 116, 134, 143, 149, 153, 156, 160, 169, 175, 175, 184, 186, 204, 209, 210, 212, 219], "ζ = 1/2*": [43, 52, 53, 59, 64, 67, 73, 74, 78, 82, 85, 99, 99, 107, 112, 117, 119, 133, 141, 142, 154, 156, 170, 177, 177, 181, 189, 190, 193, 203, 204, 211, 221], "ζ = 1": [41, 56, 58, 60, 67, 70, 75, 76, 78, 79, 92, 96, 102, 104, 111, 119, 120, 129, 139, 153, 154, 156, 160, 164, 170, 177, 200, 203, 209, 212, 220, 220, 223]}, "(0, ζ, 0)": {"ζ = 0": [0, 0, 0, 68, 69, 75, 76, 77, 80, 82, 89, 92, 98, 99, 112, 113, 116, 134, 143, 149, 153, 156, 160, 169, 175, 175, 184, 186, 204, 209, 210, 212, 219], "ζ = 1/2*": [17, 34, 55, 64, 71, 74, 74, 76, 79, 79, 85, 89, 101, 103, 118, 122, 122, 128, 134, 140, 152, 153, 159, 175, 179, 185, 187, 193, 207, 209, 215, 218, 219], "ζ = 1": [41, 56, 58, 60, 67, 70, 75, 76, 78, 79, 92, 96, 102, 104, 111, 119, 120, 129, 139, 153, 154, 156, 160, 164, 170, 177, 200, 203, 209, 212, 220, 220, 223]}, "(0, 0, ζ)": {"ζ = 0": [0, 0, 0, 68, 69, 75, 76, 77, 80, 82, 89, 92, 98, 99, 112, 113, 116, 134, 143, 149, 153, 156, 160, 169, 175, 175, 184, 186, 204, 209, 210, 212, 219], "ζ = 1/4*": [29, 32, 39, 67, 68, 70, 72, 80, 81, 82, 96, 102, 104, 105, 114, 119, 125, 128, 137, 140, 156, 157, 167, 170, 176, 178, 185, 189, 201, 204, 211, 214, 219], "ζ = 1/2": [44, 49, 62, 62, 64, 67, 71, 76, 79, 81, 82, 102, 104, 107, 114, 118, 124, 131, 146, 152, 160, 164, 167, 171, 180, 181, 196, 196, 197, 200, 202, 209, 218]}}, "density_of_states": {"bin_width_cm-1": 20, "percent_of_modes": [1, 2, 5, 20, 9, 10, 10, 10, 10, 10, 12, 2]}, "mean_frequency_cm-1": 129, "mean_frequency_by_element_cm-1": {"Sn": 90, "S": 161}, "debye_temperature_of_the_mean_frequency_K": 247, "widest_gap_cm-1": 0, "zero_point_energy_meV_per_atom": 23.9, "vibrational_free_energy_meV_per_atom": {"50 K": 23, "100 K": 17, "200 K": -8, "298 K": -44, "600 K": -199, "1000 K": -465}, "vibrational_entropy_J_per_K_mol_atoms": {"50 K": 6.0, "100 K": 16.1, "200 K": 30.7, "298 K": 40.1, "600 K": 57.2, "1000 K": 69.9}, "isochoric_heat_capacity_J_per_K_mol_atoms": {"50 K": 10.3, "100 K": 18.6, "200 K": 23.0, "298 K": 24.0, "600 K": 24.7, "1000 K": 24.9}, "isochoric_specific_heat_at_298_K_J_per_g_K": 0.336, "mean_on_site_force_constant_N_per_m": {"Sn": 68, "S": 53}, "rms_displacement_along_one_axis_at_298_K_Å": null, "rms_displacement_along_one_axis_at_0_K_Å": null, "rms_displacement_by_axis_at_298_K_Å": null}, "ground_state": {"method": "r²SCAN+rVV10", "program": "dft", "energy_above_hull_meV_per_atom": 91, "magnetic_order": "none"}, "notes_on_the_results": {"notes": ["No mode is imaginary at the wavevectors that were calculated. Between them the interpolation dips to 25i cm⁻¹ in a few modes, which is probably its own error. Calculated directly at q = (1/3, 0, −1/3), where it gave 25i, the lowest mode is 34 cm⁻¹. At its other dips, calculated directly, the lowest mode is 26 cm⁻¹ at q = (0, 2/5, 1/5).", "The zone's boundary is listed only where a wave doubles the cell. The softest mode there has 57% of its kinetic energy on Sn and 43% on S. S moves furthest.", "The spectrum has no gap wider than 6 cm⁻¹.", "The displacements are unsettled and may be far off, and the sums at 50 to 200 K are less sure than the rest, since they rest on the longest waves, which the interpolation makes too soft.", "The dispersion's lines are in the reciprocal axes of the conventional cell, and run from Γ up to the wave that doubles the primitive cell. A point with * is interpolated, which is least sure for the lowest branches, and can make a real mode imaginary. Here the interpolation may well make the lowest modes too soft.", "The remaining notes are on the crystal's structure and ground state.", "Started from a learned potential's guess instead, DFT relaxes the crystal into another form, with space group C2/m and 25.90 Å³ per atom, which is 16 meV per atom lower, and which the energy above the hull doesn't count."]}, "run_times": {"this_property": ["r²SCAN+rVV10 single point, 137 runs: from 17 s (11 atoms, 360 k-points) to 7.4 min (66 atoms, 72 k-points) on 16 vCPUs, summing to 4.7 h.", "phonopy, phonon spectrum and thermal properties from given force constants (11 atoms): 2 s on 4 vCPUs (Intel Xeon).", "phonopy, phonon density of states from given force constants (11 atoms): 1 s on 4 vCPUs (Intel Xeon).", "phonopy, phonon dispersion from given force constants (11 atoms): 1 s on 4 vCPUs (Intel Xeon).", "Together these used 75 vCPU-hours."]}}